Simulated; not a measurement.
{"formula": "Sc3Cu2In", "space_group": "P4/mmm", "property": "optical response and colour of a metal", "method": {"name": "r²SCAN", "program": "dft", "known_error": "In our tests on 21 metals, its reflectance near 633 nm missed the measured one by 4 percentage points in the median, but by 19 to 28 in copper, TiN and AuAl₂, and in an earlier test by 38 in VN."}, "notes": ["The spectrum is that of independent particles, without local fields or spin–orbit coupling. The free electrons' damping isn't calculated, but taken as 0.1 eV. The transitions between bands are smeared by 0.1 eV, and their lifetimes, which would smooth peaks and dips, are left out.", "A reflectance is a flat surface's at normal incidence, and the colour is that of its mirror reflection in daylight. They and ε are means over polarisations. The film is free-standing and has that mean ε, and the sunlight is AM1.5G. The sphere is far smaller than the wavelength, and a value for a range is a mean over photon energy.", "r²SCAN puts the filled d bands of Cu too high, so any transitions from them begin too low, in a true metal by some tenths of an eV.", "The lowest plasmon is taken as the first energy at which ε₁ rises through zero with an ε₂ under 2, or under 5 if that zero is sharp. The strongest peak of energy loss can lie far higher. Over 8 eV ε₁ often grazes zero, so the plasmon can be many eV wide, and another zero could have counted. Its energy hasn't been tested against measurement."], "values": {"unscreened_plasma_energy_of_free_electrons_eV": 4.46, "least_unscreened_plasma_energy_over_polarisations_eV": 4.09, "polarisation_of_plasmon_and_onset": "across c", "lowest_plasmon_eV": 12.83, "interband_onset_eV": null, "reflectance_percent": {"450 nm": 41, "550 nm": 45, "633 nm": 47, "650 nm": 47}, "permittivity_at_633_nm": {"ε1": 0.71, "ε2": 14}, "interband_ε2": {"0.5 eV": 36, "0.75 eV": 15, "1 eV": 11, "1.25 eV": 15, "1.5 eV": 15, "2 eV": 13, "3 eV": 11, "5 eV": 9.3}, "colour_CIELAB": {"L*": 73, "a*": 0, "b*": 5, "C*": 5}, "sunlight_absorbed_by_an_opaque_piece_percent": 47, "daylight_through_a_10_nm_film_percent": 34, "width_of_hyperbolic_range_eV": 0.0, "absorption_of_a_small_sphere_in_water_um2_per_um3": {"400 to 700 nm": 19, "700 to 1350 nm": 9.0}, "mean_interband_ε2_from_800_to_2500_nm": 16}, "structure": {"cell": {"a": 3.278, "c": 10.472}, "sites": [["Sc", "1a", 0, 0, 0], ["Sc", "2g", 0, 0, 0.3031], ["Cu", "2h", 0.5, 0.5, 0.1528], ["In", "1d", 0.5, 0.5, 0.5]], "relaxed_in": "r²SCAN", "starting_structure": "a calculated one from the Alexandria database"}, "ground_state": {"method": "r²SCAN", "program": "dft", "energy_above_hull_meV_per_atom": 21, "magnetic_order": "none"}, "notes_on_the_results": {"notes": ["The free electrons' plasma energy is 4.46 eV (4.6 across c and 4.1 along c). The plasmon is given for light polarised across c, where the crystal conducts best. That polarisation's ε₁ first rises through zero at 1.57 eV, but with an ε₂ of 12 that is too damped to count as a plasmon. The lowest zero that is sharp, or has little loss, is the plasmon at 12.83 eV.", "Up to 8 eV, the mean ε₂ of the transitions between bands has a local peak of 16 at 1.4 eV. For light polarised across c, the ε₂ of the transitions between bands is already over 1 at 0.3 eV, the lowest energy that is looked at, so no onset is given. A clear window, in which it stays under 1 just above the plasmon, is looked for only where the plasmon lies under 5 eV.", "At 633 nm, by axis, ε is 2.5 + 13i across c and −2.9 + 16i along c. Depending on the polarisation, it reflects 44% across c and 54% along c, a contrast of 10 points.", "The absorption of a small sphere of it in water has no strong, clear peak between 0.5 and 5 eV, but rises to 54 μm² per μm³ by 5 eV. The sphere's plasmon needs ε₁ near −3.5 and a small ε₂.", "From 1.72 eV to 2.44 eV, ε₁ is negative for one polarisation and positive for another, and that is the widest of several such stretches. But to count as hyperbolic it has to be larger in size than ε₂ in both, and no such range is 0.05 eV wide. Within that stretch it comes nearest at 2.00 eV, where ε is 2.7 + 13i across c and −2.8 + 15i along c."]}, "run_times": {"this_property": ["r²SCAN single point with independent-particle optics (6 atoms, 588 k-points, 147-point k-mesh for the optics, 93 bands, k·p interpolation between the k-points): 41 s on 4 vCPUs (AMD EPYC)."]}}